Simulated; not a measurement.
{"formula": "C18H18Cl2N2", "space_group": "P2_1/c", "property": "Bader charges", "method": {"name": "r²SCAN+rVV10, with Bader's analysis of the density", "program": "our DFT code", "known_error": "In our tests on over 100 crystals, our DFT code's and VASP's mean charges of an element differed by 0.01 e in the median, and by about 0.3 e at most, in perchlorates, where our DFT code's match a calculation with all the electrons."}, "notes": ["Sites are numbered by element in the order of the structure's list, and are given only where an element's atoms differ by 0.05 e or more.", "A Bader charge is not an oxidation state: in a salt it's usually smaller, and in an alloy it also counts how the atoms share the space.", "Our own script averages the atoms' charges, and gives any maximum of the density on a bond between two like atoms of a non-metal or metalloid to those atoms.", "The remaining notes are on the crystal's structure and ground state.", "In a crystal of molecules, the gap in r²SCAN+rVV10 was typically 35 to 45% narrower than by G₀W₀ in our tests."], "structure": {"cell": {"a": 7.589, "b": 7.131, "c": 15.94, "beta": 114.91}, "sites": [["C", "4e", 0.0156, 0.0796, 0.0326], ["C", "4e", 0.1159, 0.7453, 0.5025], ["C", "4e", 0.1803, 0.5352, 0.7927], ["C", "4e", 0.2115, 0.1985, 0.1805], ["C", "4e", 0.2336, 0.1539, 0.2706], ["C", "4e", 0.2684, 0.1253, 0.6617], ["C", "4e", 0.3063, 0.205, 0.8369], ["C", "4e", 0.3421, -0.0096, 0.7304], ["C", "4e", 0.3607, 0.0289, 0.8192], ["H", "4e", 0.0483, 0.528, 0.8043], ["H", "4e", 0.1017, 0.6587, 0.947], ["H", "4e", 0.0813, 0.6802, 0.0536], ["H", "4e", 0.1534, 0.6318, 0.7357], ["H", "4e", 0.266, 0.6981, 0.5386], ["H", "4e", 0.2559, 0.0966, 0.5927], ["H", "4e", 0.2956, 0.5909, 0.8558], ["H", "4e", 0.3842, 0.6459, 0.2149], ["H", "4e", 0.4177, 0.574, 0.374], ["N", "4e", 0.1519, 0.0578, 0.1139], ["Cl", "4e", 0.3311, 0.249, 0.4491]], "relaxed_in": "r²SCAN+rVV10", "starting_structure": "a measured one from the Crystallography Open Database"}, "values": {"mean_charges_e": {"C": 0.12, "H": 0.05, "N": -1.3, "Cl": -0.28}, "charges_of_unlike_sites_e": {"C1": 0.74, "C2": -0.04, "C3": -0.01, "C4": 0.42, "C5": 0.04, "C6": -0.04, "C7": 0.01, "C8": -0.03, "C9": 0.01}, "mean_basin_volumes_Å3": {"C": 9.8, "H": 6.6, "N": 15.3, "Cl": 31.3}}, "ground_state": {"method": "r²SCAN+rVV10", "program": "our DFT code", "energy_above_hull_meV_per_atom": 238, "magnetic_order": "none"}, "notes_on_the_results": {"notes": ["The remaining notes are on the crystal's structure and ground state.", "Its volume ends 9% smaller than in the measured structure from which it began. The calculation leaves out thermal and zero-point expansion."]}, "run_times": {"this_property": ["Our DFT code, r²SCAN+rVV10 single point with Bader charges (80 atoms, 48 k-points): 41 s on 16 vCPUs (Intel Xeon)."]}}